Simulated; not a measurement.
{"formula": "Ba2SrTe2", "space_group": "P4/mbm", "property": "optical response and colour of a metal", "method": {"name": "r²SCAN+rVV10", "program": "dft", "known_error": "In our tests on 21 metals, its reflectance near 633 nm missed the measured one by 4 percentage points in the median, but by 19 to 28 in copper, TiN and AuAl₂, and in an earlier test by 38 in VN."}, "notes": ["The spectrum is that of independent particles, without local fields or spin–orbit coupling. The free electrons' damping isn't calculated, but taken as 0.1 eV. The transitions between bands are smeared by 0.1 eV, and their lifetimes, which would smooth peaks and dips, are left out.", "A reflectance is a flat surface's at normal incidence, and the colour is that of its mirror reflection in daylight. They and ε are means over polarisations. The film is free-standing and has that mean ε, and the sunlight is AM1.5G. The sphere is far smaller than the wavelength, and a value for a range is a mean over photon energy. The dip is the lowest clear local minimum from 390 to 750 nm, and its place is only rough."], "caution": "Some of these results are doubtful; see the notes after them.", "structure": {"cell": {"a": 9.113, "c": 4.797}, "sites": [["Ba", "4g", 0.1507, 0.6507, 0], ["Sr", "2b", 0, 0, 0.5], ["Te", "4h", 0.3444, 0.8444, 0.5]], "relaxed_in": "r²SCAN+rVV10", "starting_structure": "a calculated one from the Alexandria database"}, "values": {"unscreened_plasma_energy_of_free_electrons_eV": null, "polarisation_of_plasmon_and_onset": "none, as they are those of the mean ε", "lowest_plasmon_eV": null, "interband_onset_eV": null, "reflectance_percent": {"450 nm": 18, "550 nm": 17, "633 nm": 24, "650 nm": 25}, "permittivity_at_633_nm": {"ε1": 3.0, "ε2": 4.9}, "dip_in_reflectance": {"wavelength_nm": 510, "reflectance_percent": 14}, "interband_ε2": {"0.5 eV": 12, "0.75 eV": 13, "1 eV": 11, "1.25 eV": 9.0, "1.5 eV": 4.2, "2 eV": 4.5, "3 eV": 2.5, "5 eV": 8.6}, "colour_CIELAB": {"L*": 49, "a*": 10, "b*": 0, "C*": 10}, "sunlight_absorbed_by_an_opaque_piece_percent": 74, "daylight_through_a_10_nm_film_percent": 72, "width_of_hyperbolic_range_eV": 0.0, "absorption_of_a_small_sphere_in_water_um2_per_um3": {"400 to 700 nm": 10, "700 to 1350 nm": 10}, "mean_interband_ε2_from_800_to_2500_nm": 10}, "ground_state": {"method": "r²SCAN+rVV10", "program": "dft", "energy_above_hull_meV_per_atom": 47, "magnetic_order": "none"}, "notes_on_the_results": {"notes": ["In this method it is a semimetal, whose few free carriers depend on how the Fermi level is smeared. Their plasma energy comes out about 0.8 eV (0.8 across c and 0.7 along c), which is too rough to count as a value, and the plasmon gets none either.", "Up to 8 eV, the mean ε₂ of the transitions between bands has local peaks of 13 at 0.7 eV, 5.5 at 1.9 eV and 10 at 4.8 eV. It is already over 1 at 0.3 eV, the lowest energy that is looked at, so no onset is given.", "At 633 nm, depending on the polarisation, it reflects 26% across c and 18% along c, a contrast of 9 points by the unrounded values.", "Between 0.5 and 5 eV, a small sphere of it in water absorbs with its most prominent peak at 1.38 eV, where its cross-section for each volume is 16 μm² per μm³ and ε is 0.56 + 5.6i for the polarisation that absorbs most. By 5 eV that cross-section has risen further, to 51. The sphere's plasmon needs ε₁ near −3.5 and a small ε₂.", "From 5.31 eV to 5.42 eV, ε₁ is negative for one polarisation and positive for another, and that is the widest of several such stretches. But to count as hyperbolic it has to be larger in size than ε₂ in both, and no such range is 0.05 eV wide. Within that stretch it comes nearest at 5.36 eV, where ε is −0.12 + 7.2i across c and 1.2 + 8.7i along c."]}, "run_times": {"this_property": ["r²SCAN+rVV10 single point with independent-particle optics (10 atoms, 160 k-points, 80-point k-mesh for the optics, 197 bands, k·p interpolation between the k-points): 1.8 min on 4 vCPUs (AMD EPYC)."]}}